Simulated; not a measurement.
{"formula": "WAl5", "space_group": "P6_322", "property": "a calculation that gave no result", "of": {"calculation": "a search for hops corrected by DFT", "settings": {"ion": "Al", "by": "interstitial", "directions": 1}}, "method": {"name": "a search for hops corrected by DFT, for the crystal as relaxed in r²SCAN", "program": "UPET 0.3.1, and the DFT code"}, "structure": {"cell": {"a": 4.869, "c": 8.831}, "sites": [["W", "2c", "1/3", "2/3", 0.25], ["Al", "2b", 0, 0, 0.25], ["Al", "2d", "1/3", "2/3", 0.75], ["Al", "6g", 0.6629, 0, 0]], "relaxed_in": "r²SCAN", "starting_structure": "a calculated one from the Materials Project"}, "ground_state": {"method": "r²SCAN", "program": "dft", "energy_above_hull_meV_per_atom": 0, "magnetic_order": "none"}, "notes_on_the_results": {"notes": ["No barrier is given for interstitial Al, since one candidate hop was only screened, and not followed to its saddle, and the learned potential errs too much for this defect to be sure that this hop isn't the lowest. The search ran in the learned potential PET-MAD, in a supercell of 48 atoms that repeats every 8.8 Å, with the crystal's lattice held. The interstitial is neutral, since the crystal is a metal. As the potential relaxes it in this supercell, without DFT, the interstitial can rest in several forms. Form A is a pair of Al atoms 2.27 Å apart that share one Al3 site. Form B, which is 0.17 eV higher, is a pair of Al atoms 2.28 Å apart that share one Al1 site. In r²SCAN, form A is the lowest, and form B is 0.16 eV higher. Energies are counted from the interstitial's lowest form, and the potential's values, in the same supercell, are in brackets. Those, and the lengths of the hops, come from structures that the potential relaxed and DFT didn't. The interstitial's hops calculated in r²SCAN are one from form A to form B, in which 4 atoms move together, by 1.97, 1.86, 1.15 and 1.14 Å, with its saddle at 0.22 eV (0.26); one from form A to form B, in which 3 atoms move together, by 1.33, 1.14 and 1.14 Å, at 0.32 eV (0.32); one from form A to form A, in which 3 atoms move together, by 1.87, 1.14 and 1.14 Å, at 0.34 eV (0.36); one from form B to form B, in which 4 atoms move together, by 2.13, 2.12, 1.15 and 1.14 Å, at 0.50 eV (0.52). The potential's own energies, on structures that it relaxed and DFT didn't, give 0.26 eV in this supercell. Taken as they stand, DFT's give a path along c at 0.22 eV. That figure fails a check, so it may be far off, and doesn't count as a value. In the supercell the potential has 0.26 eV for the saddle that limits its own easiest path, and on the same structures, with no atom moved, a second potential, PET-OMat, has 0.15 eV."]}, "run_times": {"this_calculation": ["The learned potential PET-MAD, relaxations and nudged elastic bands for an interstitial's hops (49 atoms, at least 17 paths, minima and saddles relaxed again with 289 atoms): 21 min on 16 vCPUs (AMD EPYC).", "The learned potential PET-MAD, finite-difference Hessian to precondition DFT's steps, 6 runs (49 atoms): 34 to 55 s each on 4 vCPUs (AMD EPYC), summing to 4.5 min.", "r²SCAN single point, 12 runs (49 atoms, 5×5×5 k-mesh): 29 s to 2.0 min each on 16 vCPUs, summing to 14 min.", "Together these used 9.5 vCPU-hours."]}}